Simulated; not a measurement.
{"formula": "CrMn2Rh", "space_group": "P4/mmm", "property": "magnetocrystalline anisotropy and orbital moments", "method": {"name": "r²SCAN with spin–orbit coupling, in the projected form, by second variation, summed by tetrahedra, without the spins' canting", "program": "dft", "known_error": "On 20 ferromagnetic metals in our tests, given their measured structures and orders, it had the measured easy direction for 16 and the anisotropy constant within a factor of two for 10, but another order can reverse its sign. r²SCAN has no unique form for spins that can tilt. On 60 random magnets with small cells, in the DFT code but with smearing, older PAW data and coarser k-meshes, the spin–orbit part in its multicollinear form, which we trust less, differed from the projected form's by a median of 21%, and had the other sign for 6."}, "notes": ["These values belong to the calculated collinear order, which may well not be the real one, and another order would have others.", "In the calculated order, spins are opposed in all of the Cr–Mn pairs at 2.64 Å and in none of the Mn–Mn pairs at 2.95 Å. The real crystal's pattern can be another.", "The anisotropy field is 2K/M, the magnetic hardness is √(K/μ₀M²), and the bound on the energy product is for a coercivity as large as that field.", "The anisotropy is for 0 K, and includes the dipolar energy. We haven't tested the orbital moments against measurements.", "The remaining notes are on the crystal's structure and ground state.", "r²SCAN puts the magnetic metals Cr, Fe and Co too low in energy beside many of their compounds, so one that has been made can seem unstable, most of all where that element is among its competing phases.", "r²SCAN can give a metal moments that are too large, or that the real one lacks, and can choose the wrong order.", "r²SCAN's large moments on Mn made several metals' volumes over 5% too large in our tests."], "structure": {"cell": {"a": 4.169, "c": 3.237}, "sites": [["Cr", "1a", 0, 0, 0], ["Mn", "2e", 0, 0.5, 0.5], ["Rh", "1c", 0.5, 0.5, 0]], "relaxed_in": "r²SCAN", "starting_structure": "a calculated one from the Alexandria database"}, "values": {"anisotropy_constant_MJ_per_m3": 0.12, "anisotropy_energy_meV_per_magnetic_atom": 0.014, "easy_axis": "c", "direction_is_clear_of_the_k_point_error": true, "anisotropy_field_T": 0.31, "magnetic_hardness_parameter": 0.4, "bound_on_the_energy_product_kJ_per_m3": 162, "spin_magnetisation_T": 0.97, "orbital_moments_μB": {"spins along c": {"Cr": -0.006, "Mn": 0.013, "Rh": 0.035}, "spins along a": {"Cr": -0.012, "Mn": 0.013, "Rh": 0.033}}}, "ground_state": {"method": "r²SCAN", "program": "dft", "energy_above_hull_meV_per_atom": 7, "magnetic_order": "ferrimagnetic"}, "notes_on_the_results": {"notes": ["Spin–orbit coupling is added to the collinear state by second variation. In r²SCAN the spin moments within atomic spheres are Cr −3.24, Mn 3.76, Rh 0.63 μB. The magnetic atoms are taken to be those of Cr and Mn.", "The easy axis is c. Spins at right angles to it, along a, cost 0.0140 meV per magnetic atom more, so K = 0.119 MJ/m³, to within about 0.036 from the k-points and how they are summed.", "In meV per magnetic atom, the energy along a less that along c is made of +0.0258 from spin–orbit coupling in second variation with smearing, −0.0006 from removing the smearing and −0.0113 from the dipolar fields between the atoms (without a sample's shape). Half the change in each element's spin–orbit energy is Cr +0.0123, Mn −0.0074, Rh +0.0208. That splits what two elements cause together equally between them, and would add up to the first part if second order were exact.", "Orbital moments are means over a site's atoms, projected on orthogonalised (Löwdin) atomic orbitals, in second variation, and positive where parallel to the atom's spin.", "The dipolar part is summed over the spin density of the run without spin–orbit coupling. It leaves out each atom's field on itself, taking an atom to be all the points that lie nearest to it. With touching spheres as the atoms, it would be −0.0119 meV per magnetic atom, in place of −0.0113.", "In its projected form, r²SCAN sees the spin density only along the direction that is being tested, so a tilt of the spins away from that direction has no exchange field. Symmetry lets the spins cant when they lie along some of these directions. The projected form leaves out the energy of that canting, which can exceed the whole anisotropy, and reverse its sign.", "The finest k-mesh has 5,488 points. The directions' energies are summed on it by tetrahedra, which have no smearing but converge more slowly with the k-mesh. The density, the spin and orbital moments and the elements' shares have a Gaussian smearing of 0.1 eV. The PAW data and the cutoff, of 528 eV, are the defaults of the DFT code.", "The remaining notes are on the crystal's structure and ground state.", "The crystal lies 7 meV per atom above another structure of this formula, one built by analogy with a form of CrMn₂Co, in space group Fm-3m."]}, "run_times": {"this_property": ["r²SCAN single point (4 atoms, 686 k-points, spin-polarised): 14 s on 4 vCPUs (Intel Xeon).", "NumPy and SciPy, dipolar sum over the spin density: 2 s on 4 vCPUs (Intel Xeon).", "r²SCAN single point with force-theorem magnetic anisotropy, continued from the converged state (4 atoms, 686 k-points, 5,488-point k-mesh for the non-self-consistent bands, spin-polarised): 92 s on 4 vCPUs (Intel Xeon).", "Together these used 7.2 vCPU-minutes."]}}